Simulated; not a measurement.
{"formula": "MoNi4Ru", "space_group": "C2/m", "property": "magnetic ground state among collinear orders", "method": {"name": "r²SCAN", "program": "dft", "known_error": "On metals with no moment on V to Ni or in an f shell in our tests, it told rightly whether a magnet has a net moment or is an antiferromagnet in 4 of 7, gave moments to 7 of 18 that have no magnetic order, and made weak magnets' moments several times too large. Its competing phases and elements may have used any of our builds. Put on one zero, their energies agreed within 0.13 meV per atom in nine of ten, but about one magnetic run in fifty ended in another state."}, "notes": ["The moments are spins alone, and a site's is that within a sphere whose radius is about 0.4 of its atom's shortest bond.", "A label such as Ni1 counts that element's sites, in the structure's order.", "The polarisation is averaged over about 0.1 eV.", "Moments that are too large can reverse the polarisation's sign, as they do in iron.", "In our tests r²SCAN made most magnetic metals' net moments too large, a few by over half. A weak moment can be several times too large, and even a large one may not be real."], "caution": "Some of these results are doubtful; see the notes after them.", "structure": {"cell": {"a": 4.462, "b": 7.572, "c": 4.442, "beta": 109.94}, "sites": [["Mo", "2a", 0, 0, 0], ["Ni", "4g", 0, 0.3331, 0], ["Ni", "4h", 0, 0.1685, 0.5], ["Ru", "2d", 0, 0.5, 0.5]], "relaxed_in": "r²SCAN", "starting_structure": "a calculated one from the Alexandria database"}, "values": {"magnetic_order": "ferromagnetic", "kind_of_order_is_decided_in_this_method": false, "net_moment_μB_per_formula_unit": 0.82, "magnetisation_T": 0.14, "site_moments_μB": {"Mo": -0.04, "Ni1": 0.05, "Ni2": 0.22, "Ru": 0.37}, "spin_polarisation_at_fermi_level_percent": 33, "list_of_orders": [{"order": "parallel spins", "energy_meV_per_magnetic_atom": 0}, {"order": "spins opposed in all of the Ni2–Ni2 pairs at 4.41 Å", "energy_meV_per_magnetic_atom": 1.4}, {"order": "no moments", "energy_meV_per_magnetic_atom": 2.5}]}, "ground_state": {"method": "r²SCAN", "program": "dft", "energy_above_hull_meV_per_atom": 66}, "notes_on_the_results": {"notes": ["By their coarse meshes of k-points, the list's energies can be several meV off.", "The magnetic order is undecided, since the lowest states are too close to rank with confidence. One of them has opposed spins and no net moment, and the values are for another. DFT often gives a metal weak moments that the real one lacks, so this one's may not be real.", "This is the lowest state found from 14 collinear starts. The list's distances and energies, per magnetic atom, are from rougher runs with fewer k-points, on the structure relaxed from parallel spins. With the two compared states relaxed and with the full k-points, the best other state lies 0.9 meV per magnetic atom higher. The atoms that count as magnetic here are half of the Ni and all of the Ru.", "The ground state leaves out spin–orbit coupling, which is strong on Ru, and can change or remove the moments, and with them the order and any gap."]}}